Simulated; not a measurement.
{"formula": "ErPdSb", "space_group": "F-43m", "property": "infrared spectrum", "method": {"name": "r²SCAN, from the harmonic vibrations at Γ and the Born charges", "program": "our DFT code", "known_error": "In our tests of r²SCAN on 200 measured infrared and Raman lines of 41 crystals, half of the frequencies were within 1.6% and nine in ten within 7%, soft ones worst, but no intensity was compared with a measurement; none of those tests used our PAW files with 4f in the core."}, "notes": ["By symmetry, the optical modes are 2T2, seen in both Raman and infrared spectra.", "Only a few kinds of bond are examined in naming a mode's motion, so it may also stretch others.", "The lines are at their harmonic, transverse frequencies. Stability away from Γ wasn't calculated. Intensities are areas, averaged over directions and for a mole of the formula as it's written. A relative one has the largest as 100. Only the main shares of the kinetic energy are given.", "The values leave out spin–orbit coupling.", "The remaining notes are on the crystal's structure and ground state.", "Er is calculated as trivalent, with its 4f electrons held in the core, so their moment and levels are left out. Its PAW file is pslibrary's, regenerated with an added f projector that was set by agreement with VASP.", "The ground state's values with spin–orbit coupling are our DFT code's without it, plus the changes that VASP finds in r²SCAN, since our DFT code can't add it with our PAW files that hold 4f electrons in the core."], "caution": "Some of these results are doubtful; see the notes after them.", "structure": {"cell": {"a": 6.518}, "sites": [["Er", "4a", 0, 0, 0], ["Pd", "4c", 0.25, 0.25, 0.25], ["Sb", "4b", 0.5, 0.5, 0.5]], "relaxed_in": "r²SCAN", "starting_structure": "a calculated one from the Materials Project"}, "values": {"infrared_active_lines": 2, "strongest_line_cm-1": null}, "ground_state": {"method": "r²SCAN", "program": "our DFT code", "energy_above_hull_meV_per_atom": 0, "magnetic_order_without_4f_moments": "none"}, "notes_on_the_results": {"notes": ["In r²SCAN the gap is only 0.27 eV, under the 0.3 eV that we ask of an infrared spectrum. So the spectrum's numbers are only as calculated, and none but the number of lines counts as a value.", "The Born charges, as means over directions and each element's atoms, are 2.44 for Er, −1.83 for Pd and −0.61 for Sb. A flat surface's strongest phonon polariton, at which the permittivity is −1, lies at 156 cm⁻¹.", "The remaining notes are on the crystal's structure and ground state.", "Without spin–orbit coupling, a narrow gap in r²SCAN of a compound of Sb, Te, Hg or Tl can be too wide as well as too narrow."]}, "run_times": {"this_property": ["Our DFT code, r²SCAN DFPT Γ-point phonons, permittivity and Born charges with their ground state (3 atoms, 7×7×7 k-mesh, 10×10×10 non-uniform k-mesh for the field's response in a reduced basis): 2.1 min on 4 vCPUs (AMD EPYC)."]}}